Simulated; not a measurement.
{"formula": "CeCu2NpO2S2", "space_group": "P4mm", "property": "relaxed structure and formation energy", "method": {"name": "r²SCAN", "program": "dft", "known_error": "On compounds of Pa to Cm in our tests, with or without rVV10, it missed over 50 measured formation enthalpies by 0.07 to 0.08 eV per atom and 147 volumes by 2.2% on average."}, "notes": ["A learned potential took the relaxation's first steps, and DFT finished it. No distortion of lower symmetry was looked for, except any that an order of spins or orbitals brings, so the crystal may be unstable against one.", "The values with spin–orbit coupling rest on a further run, with no atom moved and the spins started along c. All the others leave it out. With Pa to Cm we haven't tested the coupling's effect on the formation energy against measurement, and it can differ much between functionals and between programs.", "The hull is built from a list of measured and predicted phases of these elements, in the same method. Most of those were relaxed by a learned potential and then loosely by DFT, which in a few left the potential's cell as it was.", "In our tests the cohesive energies of 22 transition metals missed by 0.4 eV per atom on average, and a compound carries its elements' errors in proportion.", "In our tests the cohesive energies of Th to Cm missed by up to 1 eV per atom.", "A label such as S1 counts that element's sites, in the structure's order.", "Our list of phases has no other structure of this formula, so none was compared.", "r²SCAN leaves the 4f electron of trivalent Ce at the Fermi level, which can make an insulator a metal. A partly filled 4f shell has several states in r²SCAN, and a calculation can end in one that is up to 0.1 eV per atom above the lowest.", "A partly filled 5f shell has several states in r²SCAN, and a calculation can end in one that is up to 0.1 eV per atom above the lowest, with another gap and another ranking of the magnetic orders.", "The moments on neptunium are the spins alone, without the orbital moment, which opposes the spin and is usually as large or larger. The real moments on neptunium, and their order, may be quite different, or they may vanish.", "Neptunium has no stable isotope, so this crystal is radioactive.", "r²SCAN can choose the wrong magnetic order, or give one to a crystal that really has none.", "The moment on Ce is the spin alone, without the orbital moment, which opposes the spin and is usually larger."], "caution": "Some of these results are doubtful; see the notes after them.", "structure": {"cell": {"a": 3.917, "c": 8.438}, "sites": [["Ce", "1a", 0, 0, 0], ["Cu", "2c", 0.5, 0, 0.3548], ["Np", "1b", 0.5, 0.5, 0.6995], ["O", "2c", 0.5, 0, 0.8502], ["S", "1a", 0, 0, 0.5193], ["S", "1b", 0.5, 0.5, 0.1911]], "relaxed_in": "r²SCAN", "before_relaxation": {"source": "a calculated one from the Open Quantum Materials Database", "space_group": "P4mm", "cell": {"a": 3.96, "c": 8.471}, "sites": [["Ce", "1a", 0, 0, 0], ["Cu", "2c", 0.5, 0, 0.3492], ["Np", "1b", 0.5, 0.5, 0.6974], ["O", "2c", 0.5, 0, 0.8446], ["S", "1a", 0, 0, 0.508], ["S", "1b", 0.5, 0.5, 0.1827]]}}, "values": {"formation_energy_eV_per_atom": -2.135, "energy_above_hull_meV_per_atom": 71, "cohesive_energy_eV_per_atom": 5.6, "band_gap_eV": 0.25, "gap_is_direct": false, "least_direct_gap_eV": 0.26, "density_g_per_cm3": 7.7, "volume_Å3_per_atom": 16.18, "magnetic_order": "ferromagnetic", "kind_of_order_is_decided_in_this_method": false, "net_moment_μB_per_formula_unit": 5.0, "formation_energy_with_spin_orbit_eV_per_atom": -2.109, "band_gap_with_spin_orbit_eV": 0.22, "dimensions_of_bonding": 3, "is_polar": true, "nearest_neighbours_Å": {"Ce–O": 2.33, "Np–O": 2.33, "Cu–S": 2.4}, "neighbours": {"Ce": "4 O at 2.33 Å and 4 S at 3.20 Å", "Cu": "4 S at 2.40 Å and 4 Cu at 2.77 Å [CuS₄ tetrahedron]", "Np": "4 O at 2.33 Å and 4 S at 3.16 Å", "O": "2 Ce at 2.33 Å and 2 Np at 2.33 Å", "S1": "4 Cu at 2.40 Å and 4 Np at 3.16 Å", "S2": "4 Cu at 2.40 Å and 4 Ce at 3.20 Å"}, "shortest_distances_of_other_pairs_Å": {"Cu–Np": 3.51, "Ce–Cu": 3.58, "Ce–Np": 3.75, "Ce–Ce": 3.92, "Np–Np": 3.92}, "lowest_mixture_of_other_formulas": [{"formula": "CeCuS2", "space_group": "Pnma", "share_of_atoms": 0.5, "formation_energy_eV_per_atom": -1.645, "structure_is_from": "Alexandria"}, {"formula": "NpO2", "space_group": "Fm-3m", "share_of_atoms": 0.375, "formation_energy_eV_per_atom": -3.689, "structure_is_from": "the Materials Project"}, {"formula": "Cu", "share_of_atoms": 0.125}], "energy_above_that_mixture_meV_per_atom": 71}, "notes_on_the_results": {"notes": ["Opposed spins lay about as low or lower in the rougher runs, and that order may not have been relaxed in the structure by which parallel spins then gained, so the kind of order isn't decided.", "Through its 4 O and 4 S, Ce shares faces with 4 Ce, edges with 4 Cu and 4 Np, and corners with 4 Ce and 8 Cu. Through its 4 S, Cu shares edges with 2 Ce, 4 Cu and 2 Np, and corners with 4 Ce, 4 Cu (Cu–S–Cu 109 to 110°) and 4 Np. Through its 4 O and 4 S, Np shares faces with 4 Np, edges with 4 Ce and 4 Cu, and corners with 8 Cu and 4 Np.", "The formation energy is relative to fcc Ce, fcc Cu, α-Np, O₂ molecules and orthorhombic S₈.", "The CeCuS₂ in the mixture lies 8 meV per atom below a measured form, which is in space group P2_1/c (COD 7222562).", "A distortion to a lower symmetry shifts atoms by up to 0.03 Å, which is averaged out in the structure that is given. Before that averaging, Np has 4 O (1 at 2.30, 2 at 2.34 and 1 at 2.36 Å).", "The band gap is indirect, from a point near k = (0.14, 0, 0) to Z. Both edges of the gap belong to the majority spin. The least direct gap within one spin lies at Z. r²SCAN puts the filled 5f levels of neptunium too high and the empty ones too low, so the real gap may be much wider than r²SCAN's. Here k is in the reciprocal axes of the conventional cell.", "Spin–orbit coupling changes the gap by at most a third, and on average narrows the direct gaps by under a third of the least one, so the bands are taken not to be inverted by it."]}, "run_times": {"relaxation_and_ground_state": ["The learned potential PET-OMat, first guess at the structure, which DFT may not use (8 atoms): 8 s on 4 vCPUs (Intel Xeon).", "r²SCAN single point, 9 runs (spin-polarised): from 57 s (8 atoms, 144 k-points, light settings) to 3.5 min (8 atoms, 648 k-points) on 4 vCPUs (Intel Xeon), summing to 16 min.", "r²SCAN single point, 10 runs (spin-polarised): from 35 s (16 atoms, 196 k-points, light settings) to 3.3 min (8 atoms, 294 k-points) on 16 vCPUs (Intel Xeon), summing to 15 min.", "r²SCAN relaxation, 9 runs (spin-polarised): from 2.0 min (8 atoms, 294 k-points, 8 steps) to 42 min (16 atoms, 72 k-points, 19 steps) on 16 vCPUs (Intel Xeon), summing to 1.7 h.", "r²SCAN relaxation, with its SCF unconverged, 2 runs (16 atoms, 72 k-points, spin-polarised): 2.5 min and 2.9 min (2 steps) on 16 vCPUs.", "r²SCAN single point with band energies, 2 runs (8 atoms, 294 k-points, spin-polarised): 2.1 min (bands at 40 k-points) and 2.3 min (bands at 284 k-points) on 16 vCPUs (Intel Xeon).", "r²SCAN single point with band energies (8 atoms, 100 k-points, bands at 15 k-points, spin-polarised): 5.5 min on 4 vCPUs (Intel Xeon).", "r²SCAN+SOC single point with band energies, 2 runs (8 atoms, 100 k-points): 7.4 min (bands at 15 k-points) and 8.5 min (with a search for the band edges over many further k-points) on 16 vCPUs (Intel Xeon).", "Together these used 39 vCPU-hours."]}}